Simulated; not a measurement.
{"property": "how strain changes a hop's barrier", "host": "diamond", "formula": "C", "defect": "Sb on a site of C paired with a vacancy of C", "symbol": "Sb_C–v_C", "method": "Plane-wave PAW DFT, in a supercell of 256 sites with one k-point away from Γ, Gaussian smearing of 0.01 eV and no symmetry, at 0 K and without vibrations, dispersion or spin–orbit coupling. The starts are the lowest form and the highest saddle of the lowest path for long-range travel that a search with elastic bands had found in r²SCAN, without strain and with an older build. That path keeps the vacancy within 3.0 Å of the guest. r²SCAN relaxed the atoms to 0.005 eV/Å without strain, and to 0.01 at each strain of the series. The saddle, to twice those forces, came from a minimum-mode search that tested its curvature and order once but not its ends, and was mostly followed by relaxations across that mode and our own Newton steps along it. HSE06 and PBEsol each moved the atoms again, without strain. Each method has its own lattice and elastic constants, and its cutoff's middle is 450 eV in r²SCAN, 390 eV in HSE06 and 390 eV in PBEsol. Each relaxed cell was searched for lower electronic states. A strained one starts from the unstrained structure and magnetic order, so another form may come lower under strain. Dipoles come from the stress less the perfect supercell's, averaged over the defect's own symmetry. Charged formation energies have Kumagai and Oba's correction, with r²SCAN's static permittivity and its slope in the strain. Their dipoles take the band edge's own slope, in place of the program's estimated offset. A barrier is a plain difference of energies.", "known_error": "This kind missed its check against measurements. The main methods missed five measured migration volumes, all small, by 93% of their mean size on average. Only one was in a host with a gap, germanium, where r²SCAN has the right sign but over twice the size. No saddle's anisotropy was checked. A migration volume can depend on the supercell's size, mostly in oxides and Ge. In r²SCAN a larger supercell changed 13 of 77 migration volumes by over 10% and 0.5 Å³, with a median of 19% among those. Ten of them were among the 32 in oxides, and two among the five in Ge.", "definitions": "Strain and stress are positive in tension. The conventional cell's a lies along x and its b in the plane of x and y, and tensors are listed as xx, yy, zz, yz, xz and xy. The elastic dipole is minus the formation energy's slope in the strain, with the atoms' chemical potentials fixed. The relaxation volume is that energy's slope in the pressure, where 1 Å³ is 6.24 meV/GPa. It's the crystal's change of volume at a fixed number of sites. An atom's listed neighbours are only its nearest, and may leave out bonds that are over about a tenth longer. So these volumes and the series leave out the new site that a vacancy's atom may take elsewhere, which its formation volume and enthalpy would include. A charged defect's values depend on where its electrons go, and have the Fermi level tied to the valence band's top unless they name the conduction band. Where a strain splits either edge, dipoles and slopes take its mean. The barrier is the saddle's energy over the lowest form's, which needn't lie beside it, and leaves out the defect's formation. The migration dipole is the saddle's less the mean over the lowest form's orientations, and a positive migration volume means that pressure raises the barrier. Under biaxial strain the crystal is a film on the named plane with a free face, and under uniaxial stress a bar along the named direction with free sides, both by linear elasticity. Slopes are for the printed orientation under each equivalent plane or direction. The series takes at each sign the one that lowers the energy most, as if the defect could turn, and does so for the form and the saddle separately, so it gives the easiest copy of this hop, which needn't be enough for long-range travel. The barrier's slopes hold only while a strain splits the lowest form's orientations by less than kT.", "notes": ["In the search its energy depended noticeably on the supercell's size.", "This charge needn't be the stable one at a given Fermi level.", "The series changes the barrier by more than the margin at which the search met another saddle on this path. No such rival was strained, so at the larger strains this needn't be the barrier to travel."], "host_crystal": {"space_group": "Fd-3m", "a_b_c_Å": {"r²SCAN": [3.56, 3.56, 3.56], "HSE06": [3.545, 3.545, 3.545], "PBEsol": [3.554, 3.554, 3.554]}, "volume_per_atom_Å3": {"r²SCAN": 5.64, "HSE06": 5.57, "PBEsol": 5.61}, "bulk_modulus_GPa": {"r²SCAN": 451, "HSE06": 471, "PBEsol": 451}, "elastic_constants_in_r²SCAN_GPa": {"C11": 1113, "C12": 120, "C44": 588}, "band_gap_eV": {"r²SCAN": 4.36, "HSE06": 5.33, "PBEsol": 4.03}, "gap_under_pressure_meV_per_GPa": {"r²SCAN": 5.1, "HSE06": 5.3, "PBEsol": 5.0}}, "lowest_form": {"charge": -1, "net_spin_μB": 0, "structure_in_r²SCAN": {"point_group_within_0.04_Å": "-3m", "in_words": "One Sb lies between the sites, with 6 C at 2.07 Å. A site of C, which in the perfect crystal has 4 neighbours at a mean 1.54 Å, is empty, with 3 C at 1.71 Å from its middle. A second has the same distances.", "nearest_atoms_Å": ["Sb 0.00 0.00 0.00", "C -0.59 -1.40 1.40", "C -1.40 -0.59 -1.40", "C 0.59 1.40 -1.40", "C 1.40 0.59 1.40", "C -1.40 1.40 0.59", "C 1.40 -1.40 -0.59"]}, "Bader_charges_and_volumes_in_r²SCAN": "Sb +2.27 e and 9.4 Å³", "elastic_dipole_eV": {"r²SCAN": [30.8, 30.8, 30.8, 17.0, -17.0, 17.0], "HSE06": [31.3, 31.3, 31.3, 17.1, -17.1, 17.1], "PBEsol": [30.0, 30.0, 30.0, 16.2, -16.2, 16.2]}, "relaxation_volume_Å3": {"r²SCAN": 10.9, "HSE06": 10.6, "PBEsol": 10.6}, "relaxation_volume_with_the_Fermi_level_at_the_conduction_band_Å3": {"r²SCAN": 10.1, "HSE06": 9.8, "PBEsol": 9.8}}, "saddle": {"charge": -1, "net_spin_μB": 0, "structure_in_r²SCAN": {"point_group_within_0.04_Å": "mm2", "in_words": "One Sb lies between the sites, with 1 C at 1.79 Å, 4 C at 2.02 Å and 2 C at 2.19 Å. One C has 2 C at 1.41 Å and 1 Sb at 1.79 Å, and lies 0.58 Å from a site of C, which in the perfect crystal has 4 neighbours at a mean 1.54 Å. A site of C, which in the perfect crystal has 4 neighbours at a mean 1.54 Å, is empty, with 1 C at 1.60 Å, 2 C at 1.77 Å and 1 C at 1.94 Å from its middle. A second has the same distances.", "nearest_atoms_Å": ["C 0.00 0.00 -1.18", "Sb 0.00 0.00 0.61", "C -0.93 0.93 -1.67", "C 0.93 -0.93 -1.67", "C -1.77 -1.77 -0.71", "C 1.77 1.77 -0.71", "C 0.15 -1.88 1.32", "C 1.88 -0.15 1.32", "C -1.88 0.15 1.32", "C -0.15 1.88 1.32", "C 1.02 -1.02 2.25", "C -1.02 1.02 2.25"]}, "Bader_charges_and_volumes_in_r²SCAN": "Sb +2.37 e and 9.0 Å³; C -0.60 e and 6.9 Å³", "elastic_dipole_eV": {"r²SCAN": [31.3, 31.3, 80.5, 0.0, 0.0, -28.5], "HSE06": [31.3, 31.3, 81.5, 0.0, 0.0, -29.4], "PBEsol": [30.8, 30.8, 77.3, 0.0, 0.0, -27.6]}, "relaxation_volume_Å3": {"r²SCAN": 17.0, "HSE06": 16.4, "PBEsol": 16.5}, "relaxation_volume_with_the_Fermi_level_at_the_conduction_band_Å3": {"r²SCAN": 16.1, "HSE06": 15.5, "PBEsol": 15.6}}, "hop": {"largest_moves_between_its_ends": "C by (-0.9, -0.9, 0.0) Å and Sb by (0.9, 0.9, 0.0) Å", "barrier_eV": {"r²SCAN": 10.07, "HSE06": 10.52, "PBEsol": 9.68}, "migration_dipole_eV": {"r²SCAN": [0.5, 0.5, 49.7, 0.0, 0.0, -28.5], "HSE06": [0.1, 0.1, 50.3, 0.0, 0.0, -29.4], "PBEsol": [0.9, 0.9, 47.3, 0.0, 0.0, -27.6]}, "migration_volume_Å3": {"r²SCAN": 6.0, "HSE06": 5.7, "PBEsol": 5.8}, "slopes_of_the_barrier": {"meV_per_%_of_biaxial_strain": {"(0 0 1)": {"r²SCAN": 96, "HSE06": 120, "PBEsol": 107}, "(0 1 0), (1 0 0)": {"r²SCAN": -501, "HSE06": -503, "PBEsol": -479}}, "meV_per_%_of_strain_under_uniaxial_stress": {"[1 1 0]": {"r²SCAN": 336, "HSE06": 356, "PBEsol": 332}, "[1 -1 0]": {"r²SCAN": -241, "HSE06": -238, "PBEsol": -227}, "[1 0 -1], [0 1 1], [1 0 1], [0 1 -1]": {"r²SCAN": -247, "HSE06": -249, "PBEsol": -237}}}, "classical_rates_with_an_assumed_prefactor_of_1e13_per_s": {"at_400_°C": {"log10_of_hops_per_s": {"r²SCAN": -62.4, "HSE06": -65.8, "PBEsol": -59.5}, "factor_at_1_GPa_of_pressure": {"r²SCAN": 0.52, "HSE06": 0.54, "PBEsol": 0.54}, "range_of_the_methods_in_decades": 6.3}, "at_1000_°C": {"log10_of_hops_per_s": {"r²SCAN": -26.8, "HSE06": -28.6, "PBEsol": -25.3}, "factor_at_1_GPa_of_pressure": {"r²SCAN": 0.71, "HSE06": 0.72, "PBEsol": 0.72}, "range_of_the_methods_in_decades": 3.3}}}, "agreement_of_the_methods": "Each of the defect's volumes and slopes has 3 methods. Of the 10 that aren't close to zero, they agree on every sign, and their range is a median 5% of the largest size.", "series_in_r²SCAN": {"hydrostatic_pressure": {"volume_change_%": [-1.5, 0.0, 1.5], "pressure_GPa": [6.97, 0.0, -6.56], "lowest_form": {"mean_distance_from_Sb_to_its_6_nearest_C_Å": [2.059, 2.069, 2.079], "mean_distance_from_an_empty_site_of_C_to_its_neighbours_less_any_that_has_left_its_site_Å": [1.696, 1.705, 1.714]}, "saddle": {"mean_distance_from_Sb_to_its_1_nearest_C_Å": [1.787, 1.795, 1.802], "mean_distance_from_an_empty_site_of_C_to_its_neighbours_less_any_that_has_left_its_site_Å": [1.759, 1.77, 1.78]}, "barrier_eV": [10.321, 10.067, 9.813]}, "biaxial_strain_on_(0 0 1)_unless_another_is_named": {"strain_%": [-2.0, -1.0, 0.0, 1.0, 2.0], "stress_GPa": [-26.07, -12.54, 0.0, 11.62, 22.38], "volume_change_per_unit_strain": 1.78, "lowest_form": {"mean_distance_from_Sb_to_its_6_nearest_C_Å": [2.045, 2.057, 2.069, 2.081, 2.093], "mean_distance_from_an_empty_site_of_C_to_its_neighbours_less_any_that_has_left_its_site_Å": [1.684, 1.694, 1.705, 1.715, 1.726]}, "saddle": {"plane": ["(0 0 1)", "(0 0 1)", null, "(0 1 0)", "(0 1 0)"], "mean_distance_from_Sb_to_its_1_nearest_C_Å": [1.783, 1.789, 1.795, 1.805, 1.815], "mean_distance_from_an_empty_site_of_C_to_its_neighbours_less_any_that_has_left_its_site_Å": [1.747, 1.758, 1.77, 1.783, 1.796]}, "barrier_eV": [9.831, 9.959, 10.067, 9.567, 9.07]}, "uniaxial_stress_along_[1 1 0]_unless_another_is_named": {"strain_%": [-1.0, 0.0, 1.0], "stress_GPa": [-12.3, 0.0, 11.54], "volume_change_per_unit_strain": 0.88, "lowest_form": {"direction": ["[1 -1 0]", null, "[1 1 0]"], "mean_distance_from_Sb_to_its_6_nearest_C_Å": [2.063, 2.069, 2.075], "mean_distance_from_an_empty_site_of_C_to_its_neighbours_less_any_that_has_left_its_site_Å": [1.703, 1.705, 1.713]}, "saddle": {"direction": ["[1 1 0]", null, "[1 0 -1]"], "mean_distance_from_Sb_to_its_1_nearest_C_Å": [1.793, 1.795, 1.8], "mean_distance_from_an_empty_site_of_C_to_its_neighbours_less_any_that_has_left_its_site_Å": [1.764, 1.77, 1.776]}, "barrier_eV": [9.892, 10.067, 9.995]}}, "run_times": ["r²SCAN relaxation and search for lower states of the perfect supercell, in the DFT code (256 atoms): 114 s on 8 vCPUs (AMD EPYC).", "r²SCAN relaxation and search for lower states, in the DFT code (255 atoms): 159 s on 8 vCPUs (Intel Xeon).", "r²SCAN relaxations and searches for lower states under strain of the perfect supercell, in the DFT code, 6 runs (256 atoms): 117 to 241 s each on 8 vCPUs (AMD EPYC).", "r²SCAN relaxations and searches for lower states under strain, in the DFT code (255 atoms): 1,211 s on 8 vCPUs (Intel Xeon).", "r²SCAN saddle search and search for lower states, in the DFT code (255 atoms): 732 s on 8 vCPUs (Intel Xeon).", "r²SCAN saddle searches and searches for lower states under strain, in the DFT code (255 atoms): 1,349 s on 8 vCPUs (Intel Xeon).", "HSE06 relaxation and search for lower states of the perfect supercell, in the DFT code (256 atoms): 571 s on 8 vCPUs (AMD EPYC).", "HSE06 relaxation and search for lower states, in the DFT code (255 atoms): 22 s on one H100.", "HSE06 saddle search and search for lower states, in the DFT code (255 atoms): 56 s on one H100.", "PBEsol relaxation and search for lower states of the perfect supercell, in the DFT code (256 atoms): 39 s on 8 vCPUs (AMD EPYC).", "PBEsol relaxation and search for lower states, in the DFT code (255 atoms): 64 s on 8 vCPUs (Intel Xeon).", "PBEsol saddle search and search for lower states, in the DFT code (255 atoms): 94 s on 8 vCPUs (Intel Xeon)."]}